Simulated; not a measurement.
{"property": "migration barrier of a dopant or an impurity", "host": "NiSi", "host_structure": "orthorhombic", "guest": "N", "defect": "interstitial N", "definition": "The highest point of the lowest path that was found on which the guest can travel without end in at least one direction, counted from the defect's lowest form (a form is a relaxed local minimum). As for diffusion in equilibrium, the path needn't pass through that form, though a guest that starts there has to get out of it first. The guest may take a host atom's site while that atom stays beside it (within 3.3 Å for the lowest form, unless the path has a lower one, and about 4.7 Å on the way). It leaves out the energy to form the defect, and any trapping at others.", "method": "Plane-wave PAW DFT in our DFT code, on the host's r²SCAN lattice, with the supercell fixed and all atoms free. Forms were relaxed from many starts and joined by climbing-image elastic bands, in r²SCAN at 420 eV, in 96 sites with 2×2×2 k-points. In all it took 60 relaxations and 60 bands in r²SCAN. r²SCAN's barrier is from single points on the deciding structures, at 520 eV with 4×4×4 k-points. It has no spin polarisation. There is no zero-point, thermal, spin–orbit or added dispersion term.", "known_errors": "r²SCAN missed 13 measured barriers of H, C, N and O in elemental metals by 0.18 eV on average (at worst 0.60 too high). No compound was checked. The search can miss a lower form or path. A second one, with other random starts and twice the effort, moved 3 of 97 barriers by over 0.1 eV. VASP, on the same structures, came within 0.02 eV of 18 r²SCAN barriers of closed-shell defects in hosts with a gap, on average, and 0.11 at worst.", "migration_barrier_eV": {"r2SCAN": 0.91}, "r2SCAN_barrier_is_for_travel": "along [1 0 0]", "directions": {"about": "These are r²SCAN's as relaxed, and those by extent count from form A. Directions and planes are in the conventional cell, and stand for their equivalents, which together may span more dimensions than one path does. All but the lowest had a lighter search, and so are upper bounds.", "r2SCAN_barriers_by_extent_of_travel_eV": {"along [1 0 0]": 0.93, "in all three dimensions": 1.18}}, "path": {"about": "Structures and energies here are r²SCAN's as relaxed, before the final single points, and energies count from form A. A letter stands for all of a form's copies by symmetry, and a hop may be taken either way. Up to five of the lowest forms are listed, with those on the path. Other atoms than those named may lie well off their sites.", "forms": {"A": {"r2SCAN_energy_eV": 0.0, "is": "N between the sites. Nearest to the guest are 2 Si at 1.71 to 1.82 Å and 3 Ni at 1.94 to 1.99 Å."}, "B": {"r2SCAN_energy_eV": 0.2, "is": "N between the sites, with a displaced Ni atom 2.9 Å from it. Nearest to the guest are 3 Si at 1.80 to 1.82 Å and 1 Ni at 1.91 Å."}, "C": {"r2SCAN_energy_eV": 0.32, "is": "N between the sites. Nearest to the guest are 3 Si at 1.75 to 1.79 Å and 1 Ni at 1.88 Å."}, "D": {"r2SCAN_energy_eV": 0.75, "is": "N between the sites. Nearest to the guest are 3 Si at 1.77 to 1.87 Å, 1 Ni at 1.85 Å and 1 Ni at 2.11 Å."}, "E": {"r2SCAN_energy_eV": 0.84, "is": "N between the sites. Nearest to the guest are 3 Si at 1.80 to 1.94 Å and 2 Ni at 1.84 to 1.85 Å."}, "F": {"r2SCAN_energy_eV": 0.85, "is": "N between the sites. Nearest to the guest are 2 Si at 1.74 Å and 2 Ni at 1.85 Å."}}, "hops": [{"hop": 1, "between": ["E", "B"], "largest_moves": "Ni by 1.5 Å", "r2SCAN_energies_along_it_eV": [0.84, 0.89, 0.78, 0.57, 0.33, 0.2]}, {"hop": 2, "between": ["E", "F"], "largest_moves": "N by 0.4 Å and Ni by 0.3 Å", "r2SCAN_energies_along_it_eV": [0.84, 0.84, 0.85, 0.84, 0.83]}, {"hop": 3, "between": ["D", "F"], "largest_moves": "N by 0.7 Å", "r2SCAN_energies_along_it_eV": [0.75, 0.82, 0.93, 0.89, 0.85], "is_the_highest": true}, {"hop": 4, "between": ["D", "C"], "largest_moves": "N by 1.1 Å", "r2SCAN_energies_along_it_eV": [0.75, 0.82, 0.85, 0.43, 0.32]}, {"hop": 5, "between": ["B", "C"], "largest_moves": "Ni by 1.3 Å and N by 1.2 Å", "r2SCAN_energies_along_it_eV": [0.2, 0.48, 0.78, 0.55, 0.37, 0.33]}], "a_sequence_of_hops_that_repeats": [1, 2, 3, 4, 5], "at_the_highest_saddle": "Nearest to the guest are 2 Si at 1.74 to 1.76 Å and 2 Ni at 1.85 to 1.93 Å.", "r2SCAN_top_of_the_lowest_path_found_that_passes_through_A_as_relaxed_eV": 1.41}, "r2SCAN_as_relaxed_by_sites_in_the_supercell_eV": {"96": 0.93}, "structures": {"about": "The cells are the host's r²SCAN ones. The atoms are those within 4.5 Å of the guest, in Å from it, as r²SCAN relaxed them. The saddle needn't lie beside the lowest form.", "space_group": "Pnma (62)", "conventional_cell_ang": [[5.101, 0.0, 0.0], [0.0, 3.352, 0.0], [0.0, 0.0, 5.566]], "supercell_ang": [[0.0, 0.0, -11.131], [0.0, -10.057, -5.566], [-10.202, 0.0, -5.566]], "lowest_form": ["N 0.00 0.00 0.00", "Si -1.70 0.01 0.19", "Si 1.08 0.00 -1.47", "Ni 0.28 -0.01 1.92", "Ni 0.18 1.94 -0.39", "Ni 0.18 -1.94 -0.39", "Si 1.85 1.75 1.23", "Si 1.85 -1.75 1.23", "Si -0.74 -1.75 -2.53", "Ni -2.44 -1.75 -1.01", "Ni -2.43 1.76 -1.01", "Si -0.74 1.75 -2.54", "Ni 2.70 -1.68 -0.97", "Ni 2.70 1.69 -0.97", "Ni -2.28 0.00 2.44", "Si -0.72 1.69 3.09", "Si -0.72 -1.69 3.09", "Si 3.62 0.00 0.28", "Ni 0.22 0.00 -3.67", "Si -1.46 -3.39 0.30", "Si -1.46 3.39 0.31", "Ni 2.77 0.00 2.46", "Ni -2.30 0.00 -3.05", "Ni 0.23 -3.35 1.83", "Ni 0.24 3.36 1.83", "Si -3.27 1.71 1.21", "Si -3.27 -1.71 1.21", "Si 1.13 -3.44 -1.65", "Si 1.13 3.44 -1.65", "Ni 2.75 0.01 -3.06", "Si 1.11 0.00 4.04", "Si -4.00 0.00 -1.59"], "highest_saddle": ["N 0.00 0.00 0.00", "Si -0.10 0.48 1.67", "Si -0.48 -1.15 -1.24", "Ni 1.30 0.85 -1.00", "Ni -1.73 0.82 -0.15", "Si 1.98 -1.08 0.40", "Si -0.56 2.28 -1.50", "Ni -1.48 -1.32 2.12", "Ni 1.10 -1.14 2.68", "Si 2.08 2.25 0.51", "Ni 1.06 -2.84 -0.79", "Si 0.20 -2.83 1.41", "Ni -1.51 -2.84 -0.10", "Ni 1.12 -1.11 -2.89", "Si -3.07 -1.14 0.48", "Ni -1.47 2.27 2.03", "Si -2.41 0.58 -2.32", "Ni 1.10 2.17 2.64", "Ni 3.64 0.53 -0.13", "Si 2.85 0.56 -2.44", "Ni -1.41 -1.11 -3.50", "Ni 1.16 2.30 -2.99", "Si -3.22 2.30 0.51", "Ni 1.06 3.83 -0.80", "Si -2.39 0.51 3.24", "Si 0.17 3.87 1.40", "Ni -1.51 3.83 -0.12", "Si 0.18 0.56 -4.15", "Ni -4.10 0.53 -0.77", "Si 2.72 0.54 3.26", "Ni 3.64 -1.13 1.99", "Si -2.37 -2.81 -2.29", "Si -0.55 -1.17 4.26", "Ni -1.44 2.24 -3.62"]}, "warnings_in_any_run_including_those_set_aside": {"cutoff_below_recommended": "The cutoff of 420 eV is below the recommended 500 eV.", "neb_end_point": "The last end point has a residual force of 0.0609 eV/Å, so the barrier from this end point is underestimated."}, "run_times": ["a stretch of the search, which is many r²SCAN relaxations and elastic bands, in our DFT code, 6 runs (97 atoms): 873 to 6,361 s each on 16 vCPUs (AMD EPYC).", "r²SCAN single point, at the higher cutoff and on the finer mesh, in our DFT code, 5 runs (97 atoms): 162 to 232 s each on 16 vCPUs (AMD EPYC)."]}